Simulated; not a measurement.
{"material": "amorphous SiO₂/largely crystalline HfO₂ with an oxide layer of 50% Cs and 50% Hg", "family": "dipole layers between amorphous silica and largely crystalline hafnia", "design": {"dopant": "Hg", "codopant": "Cs", "share": 50}, "added_cations_1e14_per_cm2": {"Cs": 3.63, "Hg": 3.63}, "method": "Learned potentials made this structure. NEP89 quenched the two films, and PET-MAD relaxed them, and then, with every mass set to 25 u, melted the middle of the stack at 5000 K, held it at 3200 K for 4.5 ps, cooled it to 1400 K in 9 ps and then to 100 K, and relaxed it. r²SCAN at 500 eV (PAW, Γ point, dipole correction) then relaxed it for up to 12 steps, towards 0.12 eV/Å. Atoms tagged 0 stayed where the potentials put them, and those tagged 2 moved as one body. The undoped stacks' and crystalline oxides' values were calculated beforehand in the DFT code, with the same PAW files. A threshold shift is the vacuum step of a blank, which is the same stack with a layer of HfO₂, less this stack's.", "check_against_measurements": "This method missed its check: for six elements, differences between mean shifts were 0.32 V off, where 0.25 was allowed and predicting no change gives 0.44. That supports a large change's direction, and not its size. The other quantities are unchecked. No measured shift was compared for Cs. No measured shift was compared for Hg.", "limits": "There is no silicon channel, gate metal or fixed charge, and the layer was put at the interface by hand. The potentials have no explicit long-range electrostatics. PET-MAD's energies favour large dipoles more than r²SCAN's do, so it probably exaggerates differences between layers. The slab's free faces can set its gap. The melt's height is fixed by an assumed volume for each oxide, which the added thickness mostly repeats.", "note": "This is one small glass. Its step scatters from glass to glass by 0.6 to 1.2 V, depending on the layer, so only the mean of many is a prediction. A state's shares are as the DFT code divides it among the atoms, and another division would give other shares.", "zero_of_the_shifts": "The blank only adds HfO₂ to HfO₂, which should shift nothing, yet its vacuum step lies 0.26 ± 0.05 V from that of the stack with no layer, for an unknown cause. So the zero of these shifts is unsure by about that much, and those from the blank were mostly more negative than the measured ones.", "threshold_shift_of_all_cells_V": {"mean": -1.656, "standard_error": 0.107, "cells": 99, "mean_from_the_stack_with_no_layer": -1.392}, "r2SCAN": {"vacuum_step_hafnia_less_silica_eV": 2.212, "slab_gap_eV": 1.328, "highest_filled_state_shares": {"O": 0.95, "Si": 0.0, "Hf": 0.05, "Hg": 0.0, "Cs": 0.0}, "lowest_empty_state_shares": {"O": 0.51, "Si": 0.04, "Hf": 0.01, "Hg": 0.43, "Cs": 0.02}, "threshold_shift_V": -4.034, "largest_force_left_eV_per_angstrom": 0.119, "dopants": {"Cs": {"effective_coordination_number": 7.36, "oxygen_bond_angstrom": 3.144, "share_of_its_oxygens_on_Si": 0.77, "share_of_its_oxygens_on_Hf": 0.37}, "Hg": {"effective_coordination_number": 2.06, "oxygen_bond_angstrom": 2.019, "share_of_its_oxygens_on_Si": 0.5, "share_of_its_oxygens_on_Hf": 0.33}}, "Si_O_Si_bridges": 43, "oxygens_on_one_Si": 10, "O_O_bonds": 0}, "structure_from_the_learned_potentials": {"cell_angstrom": [10.5, 10.5, 30.0], "elements": "O O Si O O O O O O Si Si Si Si O O Si O Si O O O Si Si O O Si O O Si O O O O Si O Si Si O O Si O O O O O O O O Si O O O Si O O O O Si Si Si Si O Si Si O O O O O Si O O Hf O O Hf O Hf Hf O O O Hf Hf O O Hf O Hf O Hf O O O Hf O Hf O O O O O Hf O O O O O O O O O O O O O O O O Hf O O Hf Hf O O O Hf O O Hf Hf O O O Hf O O Hf Hf O Hf Hf Hf Hg Cs O Cs Hg Hg Cs O O O Cs Hg O O", "tags": "11001001010010001110111011101010100111100110100101100101011000010011101021212121212121112222221211111221222211121111211111121122221122221221212211111111111111", "positions_angstrom": [[1.377, 4.455, 12.252], [4.736, 8.492, 10.1], [0.344, 5.976, 6.346], [9.718, 9.804, 5.535], [0.74, 2.394, 10.623], [4.152, 6.838, 8.033], [7.251, 0.693, 5.419], [9.633, 9.501, 16.61], [0.529, 8.757, 7.653], [5.886, 9.05, 14.107], [0.458, 9.596, 9.025], [3.5, 6.407, 6.606], [5.418, 4.215, 11.508], [6.832, 5.11, 6.896], [0.654, 3.058, 8.078], [5.507, 4.121, 6.764], [6.66, 10.324, 9.938], [9.011, 8.174, 10.951], [7.939, 5.471, 9.297], [6.113, 8.684, 8.039], [2.945, 2.392, 9.241], [4.324, 3.235, 9.58], [8.356, 5.243, 10.846], [4.323, 5.068, 6.149], [5.783, 0.09, 14.771], [1.052, 9.228, 11.905], [5.364, 2.682, 10.768], [5.189, 3.599, 8.272], [1.294, 2.07, 9.171], [5.562, 2.706, 5.892], [7.392, 8.146, 10.983], [8.28, 10.356, 7.622], [4.604, 8.159, 14.498], [6.818, 10.139, 8.305], [4.544, 0.043, 5.503], [0.917, 1.234, 13.68], [0.282, 3.424, 11.827], [5.769, 9.451, 12.438], [9.528, 8.918, 9.59], [5.759, 1.071, 6.056], [3.595, 9.379, 7.653], [9.321, 4.008, 11.263], [1.907, 7.979, 12.387], [9.48, 6.137, 7.276], [10.412, 2.349, 13.019], [8.721, 3.647, 7.626], [3.735, 7.748, 5.644], [1.447, 9.302, 10.279], [0.486, 8.895, 6.019], [2.177, 1.879, 14.445], [9.266, 6.566, 11.174], [1.92, 6.02, 6.824], [4.563, 8.34, 8.457], [8.154, 0.89, 15.472], [1.916, 9.595, 5.574], [6.891, 4.92, 11.503], [0.292, 7.362, 5.45], [6.072, 9.092, 10.9], [6.691, 0.459, 16.133], [8.717, 0.44, 6.151], [3.476, 9.358, 6.025], [0.119, 4.393, 5.867], [10.071, 3.192, 6.862], [9.639, 0.502, 16.078], [9.642, 1.796, 6.149], [0.574, 0.648, 8.649], [1.411, 0.16, 12.546], [4.224, 4.687, 10.429], [6.222, 1.698, 17.024], [8.234, 5.179, 7.763], [9.925, 8.951, 12.063], [5.866, 0.78, 7.652], [6.522, 5.909, 23.054], [8.214, 5.493, 18.998], [4.773, 7.023, 22.763], [6.535, 6.705, 19.157], [6.521, 4.536, 24.526], [4.68, 4.407, 20.412], [1.275, 3.246, 24.154], [6.744, 6.648, 17.008], [3.024, 4.536, 24.525], [6.546, 0.389, 20.86], [8.274, 8.496, 24.15], [3.006, 1.795, 19.428], [1.276, 9.751, 22.568], [1.374, 0.384, 18.977], [10.059, 1.681, 19.15], [10.077, 3.125, 20.65], [3.022, 5.909, 23.052], [3.023, 9.786, 24.526], [10.023, 0.663, 23.05], [10.023, 4.539, 24.527], [3.023, 2.096, 24.581], [6.523, 7.345, 24.579], [1.343, 9.56, 20.457], [1.275, 4.5, 22.571], [8.272, 4.128, 20.49], [10.036, 5.669, 20.874], [4.845, 5.733, 18.867], [6.451, 3.156, 20.612], [4.634, 0.386, 18.974], [8.271, 4.501, 22.572], [8.274, 3.245, 24.154], [3.009, 8.561, 20.021], [10.023, 2.097, 24.578], [3.022, 7.345, 24.577], [4.773, 1.774, 22.764], [10.023, 7.348, 24.578], [4.621, 2.932, 18.915], [9.659, 6.807, 16.965], [6.264, 8.383, 20.268], [8.272, 9.75, 22.566], [8.267, 2.816, 18.902], [10.228, 8.406, 20.107], [1.391, 2.954, 18.892], [3.013, 0.454, 21.012], [8.273, 7.025, 22.763], [2.989, 5.594, 20.97], [6.517, 5.66, 20.935], [6.441, 1.713, 19.12], [10.145, 1.634, 17.079], [9.989, 0.366, 20.883], [8.146, 8.163, 16.51], [6.523, 0.66, 23.054], [6.747, 9.585, 16.96], [2.997, 3.131, 20.879], [10.022, 9.789, 24.52], [1.274, 8.496, 24.15], [4.773, 9.747, 22.569], [1.275, 1.777, 22.764], [8.243, 9.553, 20.298], [1.319, 4.378, 20.46], [4.774, 4.498, 22.569], [6.524, 2.095, 24.58], [6.524, 9.786, 24.525], [4.774, 8.493, 24.153], [3.136, 5.564, 15.376], [8.273, 1.776, 22.763], [3.023, 0.66, 23.055], [9.815, 6.76, 18.962], [1.273, 7.025, 22.762], [4.66, 9.582, 20.464], [10.022, 5.911, 23.055], [4.774, 3.244, 24.152], [5.036, 6.363, 16.003], [7.595, 1.464, 12.549], [5.008, 4.256, 13.054], [8.364, 4.05, 16.268], [2.111, 5.59, 17.138], [2.487, 6.849, 13.911], [1.727, 6.166, 10.03], [7.295, 8.374, 14.571], [0.102, 0.398, 14.754], [1.111, 5.711, 18.82], [2.994, 10.064, 16.393], [3.431, 3.183, 13.658], [8.28, 0.394, 18.925], [8.174, 8.087, 18.734]]}, "structure_after_r2SCAN": {"cell_angstrom": [10.5, 10.5, 30.0], "elements": "O O Si O O O O O O Si Si Si Si O O Si O Si O O O Si Si O O Si O O Si O O O O Si O Si Si O O Si O O O O O O O O Si O O O Si O O O O Si Si Si Si O Si Si O O O O O Si O O Hf O O Hf O Hf Hf O O O Hf Hf O O Hf O Hf O Hf O O O Hf O Hf O O O O O Hf O O O O O O O O O O O O O O O O Hf O O Hf Hf O O O Hf O O Hf Hf O O O Hf O O Hf Hf O Hf Hf Hf Hg Cs O Cs Hg Hg Cs O O O Cs Hg O O", "tags": "11001001010010001110111011101010100111100110100101100101011000010011101021212121212121112222221211111221222211121111211111121122221122221221212211111111111111", "positions_angstrom": [[1.278, 4.497, 12.201], [4.674, 8.496, 10.069], [0.344, 5.976, 6.346], [9.718, 9.804, 5.535], [0.716, 2.41, 10.606], [4.152, 6.838, 8.033], [7.251, 0.693, 5.419], [9.161, 9.501, 16.473], [0.529, 8.757, 7.653], [5.492, 9.031, 14.03], [0.458, 9.596, 9.025], [3.5, 6.407, 6.606], [5.327, 4.193, 11.535], [6.832, 5.11, 6.896], [0.654, 3.058, 8.078], [5.507, 4.121, 6.764], [6.612, 10.339, 9.918], [8.932, 8.192, 10.932], [7.883, 5.485, 9.277], [6.113, 8.684, 8.039], [2.936, 2.386, 9.209], [4.301, 3.238, 9.574], [8.263, 5.254, 10.84], [4.323, 5.068, 6.149], [5.315, 0.085, 14.629], [0.934, 9.267, 11.938], [5.311, 2.677, 10.761], [5.189, 3.599, 8.272], [1.286, 2.07, 9.177], [5.562, 2.706, 5.892], [7.316, 8.185, 10.954], [8.28, 10.356, 7.622], [4.221, 8.109, 14.329], [6.818, 10.139, 8.305], [4.544, 0.043, 5.503], [0.665, 1.267, 13.725], [0.194, 3.448, 11.783], [5.548, 9.476, 12.358], [9.515, 8.893, 9.561], [5.759, 1.071, 6.056], [3.595, 9.379, 7.653], [9.255, 4.022, 11.161], [1.742, 7.979, 12.375], [9.48, 6.137, 7.276], [10.267, 2.404, 12.956], [8.721, 3.647, 7.626], [3.735, 7.748, 5.644], [1.397, 9.362, 10.318], [0.486, 8.895, 6.019], [1.912, 1.905, 14.518], [9.16, 6.584, 11.172], [1.92, 6.02, 6.824], [4.563, 8.34, 8.457], [7.659, 0.872, 15.37], [1.916, 9.595, 5.574], [6.8, 4.912, 11.499], [0.292, 7.362, 5.45], [5.989, 9.118, 10.884], [6.179, 0.451, 16.019], [8.717, 0.44, 6.151], [3.476, 9.358, 6.025], [0.119, 4.393, 5.867], [10.071, 3.192, 6.862], [9.147, 0.514, 15.985], [9.642, 1.796, 6.149], [0.574, 0.648, 8.649], [1.242, 0.183, 12.625], [4.171, 4.684, 10.412], [5.659, 1.693, 16.869], [8.234, 5.179, 7.763], [9.803, 8.999, 12.039], [5.866, 0.78, 7.652], [5.872, 5.882, 22.913], [7.598, 5.479, 18.867], [4.123, 6.995, 22.622], [5.928, 6.693, 19.037], [5.87, 4.509, 24.386], [4.037, 4.396, 20.265], [0.624, 3.218, 24.014], [6.205, 6.662, 16.86], [2.374, 4.509, 24.384], [5.909, 0.375, 20.698], [7.623, 8.468, 24.009], [2.371, 1.786, 19.282], [0.625, 9.723, 22.427], [0.735, 0.378, 18.836], [9.43, 1.67, 19.047], [9.441, 3.099, 20.521], [2.371, 5.882, 22.911], [2.372, 9.759, 24.385], [9.373, 0.635, 22.909], [9.372, 4.511, 24.386], [2.373, 2.068, 24.44], [5.873, 7.318, 24.438], [0.722, 9.552, 20.322], [0.624, 4.473, 22.43], [7.633, 4.105, 20.36], [9.408, 5.642, 20.725], [4.251, 5.717, 18.664], [5.803, 3.136, 20.466], [4.01, 0.373, 18.819], [7.621, 4.473, 22.431], [7.623, 3.218, 24.013], [2.378, 8.566, 19.807], [9.373, 2.07, 24.438], [2.372, 7.318, 24.436], [4.123, 1.747, 22.623], [9.373, 7.321, 24.437], [3.98, 2.929, 18.75], [9.124, 6.791, 16.862], [5.624, 8.381, 20.092], [7.621, 9.723, 22.425], [7.632, 2.804, 18.77], [9.61, 8.392, 19.985], [0.771, 2.964, 18.752], [2.375, 0.427, 20.858], [7.622, 6.998, 22.622], [2.354, 5.572, 20.795], [5.864, 5.644, 20.777], [5.803, 1.704, 18.996], [9.578, 1.677, 16.97], [9.348, 0.345, 20.734], [7.663, 8.154, 16.429], [5.872, 0.632, 22.913], [6.207, 9.565, 16.815], [2.373, 3.098, 20.739], [9.372, 9.761, 24.379], [0.624, 8.468, 24.01], [4.122, 9.72, 22.428], [0.624, 1.75, 22.622], [7.616, 9.557, 20.169], [0.695, 4.348, 20.343], [4.124, 4.471, 22.428], [5.873, 2.068, 24.439], [5.873, 9.759, 24.384], [4.123, 8.466, 24.012], [2.672, 5.393, 15.314], [7.622, 1.749, 22.622], [2.372, 0.632, 22.914], [9.21, 6.734, 18.889], [0.622, 6.998, 22.621], [4.017, 9.571, 20.329], [9.372, 5.883, 22.914], [4.124, 3.217, 24.011], [4.52, 6.129, 15.993], [7.479, 1.391, 12.596], [4.845, 4.183, 13.051], [7.819, 4.049, 16.188], [1.564, 5.48, 17.065], [2.193, 6.778, 13.89], [1.714, 6.218, 10.06], [6.918, 8.384, 14.452], [-0.332, 0.49, 14.677], [0.489, 5.68, 18.682], [2.561, 9.776, 16.468], [3.243, 3.142, 13.721], [7.666, 0.371, 18.774], [7.578, 8.061, 18.6]]}, "run_times": ["melt and quench of 2 cells with the learned potential PET-MAD, 64 runs (158 atoms): 2,548 to 8,130 s each on 4 vCPUs (AMD EPYC, Intel Xeon).", "r²SCAN relaxation, 119 runs (158 atoms): 164 to 1,508 s each on 16 vCPUs (AMD EPYC, Intel Xeon).", "HSE06 single point, 3 runs (158 atoms): 474 to 675 s each on 16 vCPUs (AMD EPYC)."]}